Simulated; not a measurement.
{"layers_of": "CH3O", "formula": "CH3O", "series": "Only the coverage changes.", "face": "Pt(111)", "about": "Part of a network of reactions for the thermal atomic layer deposition of Pt on itself. The slab was cut from the crystal at rev-vdW-DF2's lattice (a = 3.954 Å), and is 6.8 Å thick, with its lowest 50% of atoms held. In rev-vdW-DF2's tests of this slab with Cl, CO and an adatom, a finer k-mesh than the energies' moved an energy of adsorption by up to 0.02 eV (1.5%), a wider cell (where the site was the same) by 0.03 eV (1.7%), and more held layers by 0.04 eV (2.7%), where the percentages are of those energies' mean size.", "method": "Plane-wave PAW DFT in our DFT code. rev-vdW-DF2 made the structures and vibrations, from starts that learned potentials proposed, and r²SCAN+rVV10, optB88-vdW and RPBE are single points on those structures. optB88-vdW is close kin to rev-vdW-DF2, so their agreement shows little. RPBE has no dispersion, so it binds large fragments too weakly, to the slab and to each other. A star marks what is adsorbed. Energies are electronic, with no zero-point energy unless they say so. PET-MAD ran with D3 dispersion. The slab is Pt76, with its lowest 38 atoms held, in a cell of 1.29 nm² by 25 Å, with a dipole correction. Its k-mesh is 2×2 shifted for structures and 3×3 shifted for energies, which are extrapolated from a Gaussian smearing of 0.2 eV. Each energy had a search for lower electronic states. rev-vdW-DF2's also tested for a magnet, and the other methods have spin only where it found one. Each layer is the lowest that was found with every copy whole and touching the slab, and with no atom of the slab over about 1.8 Å from its site. It has to repeat with the cell, so an order that doesn't fit is missed. Copies may not come within bonding distance, of about 1.25 single bonds, except by metal, Si or B atoms, or as bare P. Nothing here tests a layer against breaking up, or against a compound of the film.", "known_errors": ["Against 9 binding energies of H, O and small molecules on Ru, Rh and Ir, derived from measurements, the mean absolute error was 0.33 eV (29% of the mean size) in rev-vdW-DF2, 0.49 (43%) in r²SCAN+rVV10, 0.33 (29%) in optB88-vdW and 0.29 (25%) in RPBE. In rev-vdW-DF2, all of them were too strong. RPBE's error is mostly that of NH₃ and two alkanes, which it binds too weakly or not at all. In rev-vdW-DF2, 7 differences between them of over 0.2 eV (0.61 on average) were 25% off, and 100% had the right sign. So rev-vdW-DF2 missed our pass mark (0.2 eV and 25%, with differences under 50% off and 85% right in sign). Trends between faces are barely tested. No measured case had a halogen, a precursor or a large ligand, or was on Mo or a compound.", "Against the 7 densest layers seen in vacuum on Ru and Rh, the mean absolute error was 0.10 of a layer (17% of the mean size) in rev-vdW-DF2, 0.14 (23%) in r²SCAN+rVV10, 0.10 (17%) in optB88-vdW and 0.08 (14%) in RPBE. Ours end where one more molecule binds by under 30 kT, partly at assumed temperatures, and Cl's and Br's were 56% and 31% too dense in rev-vdW-DF2, though slow sticking may limit the measured ones. Against 2 measured falls of binding with coverage on Ru, the mean absolute error was 0.18 eV (41% of the mean size) in rev-vdW-DF2, 0.15 (34%) in r²SCAN+rVV10, 0.18 (40%) in optB88-vdW and 0.07 (16%) in RPBE. So rev-vdW-DF2 met our pass mark (20% in the layers, and 0.2 eV and 50% in the falls). No measured case was of a large ligand, or on Mo or a compound.", "For 42 random fragments and faces, a search twice as long from another seed differed by 0.010 eV a copy on average over 216 counts (4% of their mean change with coverage), and 0.24 at worst, where no atom of the slab had moved by over 0.8 Å. Where one had, it was 0.037 eV a copy on average over 69 counts (11% of their mean change with coverage), and 0.23 at worst.", "In 54 random cases with no spin in the narrower cells, VASP's r²SCAN+rVV10 gave the changes in a copy's mean energy with coverage within 0.011 eV of this program's on average (2.4% of their mean size), and 0.05 eV at worst."], "search": "At each count the learned potential PET-MAD began 80 to 128 relaxations, of ordered and random arrangements and of changes to the lowest. Another learned potential also ranked the lowest, with short anneals. DFT relaxed up to 5 of each count, and a lower one may exist.", "reaction": "CH4(g) + H2O(g) → CH3O* + 1.5 H2(g)", "how_to_read": "A further copy's energy is the mean for those added since the row before. Structures have z from the clean slab's highest atom, and leave out H. Distances between copies leave out H. Only the last listed copy vibrates, with everything else still, and it needn't be a typical one.", "clean_face_in_rev-vdW-DF2": {"sides_Å": [[12.19, 0.0], [-6.09, 10.55]], "repeats_of_its_smallest_cell": 19, "work_function_eV": 5.95, "highest_atoms_Å": "Pt -1.60 6.85 -2.30; Pt -1.92 9.63 -2.30; Pt 1.61 0.18 -2.30; Pt 1.29 2.96 -2.30; Pt 0.96 5.74 -2.30; Pt 0.64 8.51 -2.30; Pt 3.85 1.85 -2.30; Pt 3.53 4.63 -2.30; Pt 3.21 7.40 -2.30; Pt 2.89 10.18 -2.30; Pt 6.42 0.74 -2.30; Pt 6.10 3.52 -2.30; Pt 5.78 6.29 -2.30; Pt 5.45 9.07 -2.30; Pt 8.66 2.40 -2.30; Pt 8.34 5.18 -2.30; Pt -4.17 7.96 -2.30; Pt 11.23 1.29 -2.30; Pt -1.28 4.07 -2.30; Pt -3.20 6.67 0.00; Pt -3.52 9.45 0.00; Pt 0.01 0.00 0.00; Pt -0.31 2.78 0.00; Pt -0.63 5.56 0.00; Pt -0.96 8.34 0.00; Pt 2.25 1.67 0.00; Pt 1.93 4.45 0.00; Pt 1.61 7.23 0.00; Pt 1.29 10.01 0.00; Pt 4.82 0.56 0.00; Pt 4.50 3.34 0.00; Pt 4.18 6.12 0.00; Pt 3.86 8.89 0.00; Pt 7.06 2.23 0.00; Pt 6.74 5.01 0.00; Pt 6.42 7.78 0.00; Pt 9.63 1.12 0.00; Pt 9.31 3.89 0.00"}, "layers": [{"copies": 1, "per_nm²": 0.8, "each_further_copy_eV": {"rev-vdW-DF2": 1.56, "r²SCAN+rVV10": 1.42, "optB88-vdW": 1.51, "RPBE": 2.49, "range": "1.07 eV, 61% of their mean size (0.14 eV without RPBE)", "signs": "agree"}, "in_rev-vdW-DF2": {"copies_by_their_bonds": {"O to 3 Pt": 1}, "bonds_to_the_slab_Å": {"O–Pt": "2.19 to 2.20"}, "mean_bader_charge_e": -0.34, "work_function_eV": 5.39, "largest_move_of_a_slab_atom_Å": 0.16, "the_last_copy's_wavenumbers_cm-1": "85 89 169 247 311 316 941 1117 1118 1396 1421 1422 2938 3025 3026", "structure_Å": "C -4.82 6.48 2.72; O -4.81 6.48 1.28"}}, {"copies": 4, "per_nm²": 3.1, "each_further_copy_eV": {"rev-vdW-DF2": 1.57, "r²SCAN+rVV10": 1.58, "optB88-vdW": 1.49, "RPBE": 2.35, "range": "0.86 eV, 49% of their mean size (0.09 eV without RPBE)", "signs": "agree"}, "mean_of_all_copies_eV": {"rev-vdW-DF2": 1.57, "r²SCAN+rVV10": 1.54, "optB88-vdW": 1.49, "RPBE": 2.38}, "in_rev-vdW-DF2": {"copies_by_their_bonds": {"O to 1 Pt": 3, "O to 3 Pt": 1}, "bonds_to_the_slab_Å": {"O–Pt": "1.99 to 2.19"}, "to_the_nearest_other_copy_Å": "3.19 to 3.70", "mean_bader_charge_e": -0.33, "work_function_eV": 5.05, "largest_move_of_a_slab_atom_Å": 0.16, "the_last_copy_is_bonded": "O to 1 Pt", "the_last_copy's_wavenumbers_cm-1": "60 77 137 234 260 460 1001 1075 1086 1366 1372 1383 2764 2787 2922", "structure_Å": "C 4.90 5.27 2.80; O 4.17 6.21 2.06; C -1.64 9.22 2.77; O -0.88 8.28 2.07; C 2.28 8.69 2.70; O 2.27 8.71 1.25; C -2.42 4.98 2.76; O -2.90 3.85 2.09"}}, {"copies": 6, "per_nm²": 4.7, "each_further_copy_eV": {"rev-vdW-DF2": 1.57, "r²SCAN+rVV10": 1.53, "optB88-vdW": 1.47, "RPBE": 2.41, "range": "0.94 eV, 54% of their mean size (0.10 eV without RPBE)", "signs": "agree"}, "mean_of_all_copies_eV": {"rev-vdW-DF2": 1.57, "r²SCAN+rVV10": 1.54, "optB88-vdW": 1.49, "RPBE": 2.39}, "in_rev-vdW-DF2": {"copies_by_their_bonds": {"O to 1 Pt": 4, "O to 3 Pt": 2}, "bonds_to_the_slab_Å": {"O–Pt": "1.99 to 2.24"}, "to_the_nearest_other_copy_Å": "3.14 to 4.08", "mean_bader_charge_e": -0.35, "work_function_eV": 4.7, "largest_move_of_a_slab_atom_Å": 0.18, "the_last_copy_is_bonded": "O to 1 Pt", "the_last_copy's_wavenumbers_cm-1": "72 96 134 229 261 446 1007 1096 1099 1374 1381 1400 2761 2813 2906", "structure_Å": "C 0.44 -0.88 2.93; O -0.16 0.10 2.13; C 4.90 5.33 2.84; O 4.15 6.24 2.08; C -1.80 7.88 2.88; O -0.72 8.25 2.07; C 0.38 4.24 2.73; O 0.35 4.23 1.29; C 2.35 8.80 2.72; O 2.28 8.73 1.28; C -3.23 2.78 2.76; O -2.78 3.91 2.07"}}, {"copies": 8, "per_nm²": 6.2, "each_further_copy_eV": {"rev-vdW-DF2": 1.64, "r²SCAN+rVV10": 1.7, "optB88-vdW": 1.5, "RPBE": 2.51, "range": "1.01 eV, 55% of their mean size (0.20 eV without RPBE)", "signs": "agree"}, "mean_of_all_copies_eV": {"rev-vdW-DF2": 1.59, "r²SCAN+rVV10": 1.58, "optB88-vdW": 1.49, "RPBE": 2.42}, "in_rev-vdW-DF2": {"copies_by_their_bonds": {"O to 1 Pt": 6, "O to 2 Pt": 2}, "bonds_to_the_slab_Å": {"O–Pt": "1.99 to 2.19"}, "to_the_nearest_other_copy_Å": "2.94 to 3.24", "mean_bader_charge_e": -0.33, "work_function_eV": 4.7, "largest_move_of_a_slab_atom_Å": 0.21, "the_last_copy_is_bonded": "O to 2 Pt", "the_last_copy's_wavenumbers_cm-1": "87 140 160 249 297 370 950 1102 1116 1389 1393 1396 2866 2952 2995", "structure_Å": "C 0.54 2.18 2.95; O -0.45 2.75 2.14; C 5.59 8.64 2.75; O 6.46 7.77 2.08; C 1.42 9.19 2.96; O 1.72 10.20 2.03; C 3.89 0.81 2.92; O 4.96 0.37 2.13; C 8.51 2.64 2.76; O 8.03 3.27 1.57; C -2.70 7.50 2.79; O -3.08 6.39 2.02; C 4.92 5.09 2.78; O 4.05 5.95 2.10; C 0.83 5.67 2.73; O 0.35 6.46 1.63"}}, {"copies": 10, "per_nm²": 7.8, "each_further_copy_eV": {"rev-vdW-DF2": 1.91, "r²SCAN+rVV10": 1.84, "optB88-vdW": 1.82, "RPBE": 3.2, "range": "1.38 eV, 63% of their mean size (0.09 eV without RPBE)", "signs": "agree"}, "mean_of_all_copies_eV": {"rev-vdW-DF2": 1.65, "r²SCAN+rVV10": 1.63, "optB88-vdW": 1.56, "RPBE": 2.58}, "in_rev-vdW-DF2": {"copies_by_their_bonds": {"O to 1 Pt": 8, "O to 3 Pt": 2}, "bonds_to_the_slab_Å": {"O–Pt": "1.99 to 2.31"}, "to_the_nearest_other_copy_Å": "2.93 to 3.15", "mean_bader_charge_e": -0.35, "work_function_eV": 4.61, "largest_move_of_a_slab_atom_Å": 0.17, "the_last_copy_is_bonded": "O to 1 Pt", "the_last_copy's_wavenumbers_cm-1": "129 155 189 251 279 445 1003 1101 1119 1382 1390 1440 2843 2912 2993", "structure_Å": "C 0.58 4.50 2.72; O 0.39 4.33 1.31; C 2.25 8.65 2.74; O 2.25 8.67 1.31; C 1.96 0.89 2.96; O 1.91 1.93 2.02; C 5.97 0.48 2.87; O 4.86 0.92 2.12; C -2.61 5.09 2.76; O -2.57 3.88 2.04; C 10.61 1.09 2.78; O 9.44 0.95 2.03; C -1.97 8.36 2.89; O -0.84 8.07 2.08; C 6.72 3.64 2.75; O 6.72 4.89 2.10; C 6.03 7.98 3.09; O 7.01 7.90 2.08; C 3.88 5.14 2.95; O 3.63 6.16 2.01"}}, {"copies": 11, "per_nm²": 8.6, "each_further_copy_eV": {"rev-vdW-DF2": 2.61, "r²SCAN+rVV10": 2.72, "optB88-vdW": 2.51, "RPBE": 3.98, "range": "1.47 eV, 50% of their mean size (0.21 eV without RPBE)", "signs": "agree"}, "mean_of_all_copies_eV": {"rev-vdW-DF2": 1.74, "r²SCAN+rVV10": 1.73, "optB88-vdW": 1.64, "RPBE": 2.71}, "in_rev-vdW-DF2": {"copies_by_their_bonds": {"O to 1 Pt": 10, "O to 3 Pt": 1}, "bonds_to_the_slab_Å": {"O–Pt": "1.97 to 2.24"}, "to_the_nearest_other_copy_Å": "2.65 to 2.98", "mean_bader_charge_e": -0.32, "work_function_eV": 4.59, "largest_move_of_a_slab_atom_Å": 0.2, "the_last_copy_is_bonded": "O to 3 Pt", "the_last_copy's_wavenumbers_cm-1": "208 221 249 309 318 379 925 1099 1104 1353 1414 1445 2937 3018 3046", "structure_Å": "C -2.52 5.42 2.59; O -2.64 4.14 2.03; C 3.76 5.05 2.68; O 4.15 6.20 2.00; C 10.52 1.44 2.93; O 10.23 0.47 1.94; C 1.53 0.68 2.69; O 1.80 1.86 1.96; C 2.03 8.02 2.84; O 1.60 7.01 1.96; C -1.93 8.40 3.03; O -0.89 8.14 2.12; C 4.52 1.60 2.94; O 4.56 0.49 2.08; C 6.89 4.59 3.27; O 6.67 5.38 2.14; C 6.05 8.28 2.99; O 6.99 8.15 1.95; C 7.40 0.83 2.81; O 7.34 2.05 2.11; C 0.37 4.34 2.75; O 0.35 4.32 1.31"}}, {"copies": 12, "per_nm²": 9.3, "each_further_copy_eV": {"rev-vdW-DF2": 2.36, "r²SCAN+rVV10": 2.2, "optB88-vdW": 2.15, "RPBE": 3.57, "range": "1.42 eV, 55% of their mean size (0.21 eV without RPBE)", "signs": "agree"}, "mean_of_all_copies_eV": {"rev-vdW-DF2": 1.79, "r²SCAN+rVV10": 1.77, "optB88-vdW": 1.68, "RPBE": 2.78}, "in_rev-vdW-DF2": {"copies_by_their_bonds": {"O to 1 Pt": 9, "O to 2 Pt": 2, "O to 3 Pt": 1}, "bonds_to_the_slab_Å": {"O–Pt": "1.99 to 2.29"}, "to_the_nearest_other_copy_Å": "2.76 to 2.95", "mean_bader_charge_e": -0.35, "work_function_eV": 4.49, "largest_move_of_a_slab_atom_Å": 0.34, "the_last_copy_is_bonded": "O to 1 Pt", "the_last_copy's_wavenumbers_cm-1": "153 171 218 240 257 431 1008 1081 1102 1365 1382 1423 2864 2956 3020", "structure_Å": "C 2.93 0.29 2.72; O 2.71 1.49 2.03; C 6.54 5.68 2.96; O 6.39 4.69 1.98; C 0.36 9.16 2.86; O -0.05 9.49 1.53; C 6.03 9.09 2.75; O 6.15 10.33 2.10; C 8.94 3.60 3.18; O 9.26 4.47 2.13; C 5.83 1.87 2.72; O 5.62 1.96 1.31; C 3.00 7.31 2.70; O 2.59 8.13 1.61; C 0.32 2.42 3.30; O -0.58 2.73 2.27; C 9.57 0.44 3.15; O 8.84 0.89 2.04; C 3.35 4.20 2.85; O 2.20 4.59 2.13; C -2.72 7.61 2.90; O -3.51 7.72 1.73; C -0.33 5.52 3.27; O -0.24 6.24 2.07"}}, {"copies": 13, "per_nm²": 10.1, "each_further_copy_eV": {"rev-vdW-DF2": 3.36, "r²SCAN+rVV10": 3.28, "optB88-vdW": 3.42, "RPBE": 5.08, "range": "1.80 eV, 48% of their mean size (0.14 eV without RPBE)", "signs": "agree"}, "mean_of_all_copies_eV": {"rev-vdW-DF2": 1.91, "r²SCAN+rVV10": 1.89, "optB88-vdW": 1.82, "RPBE": 2.95}, "in_rev-vdW-DF2": {"copies_by_their_bonds": {"O to 1 Pt": 10, "O to 3 Pt": 2, "O to 2 Pt": 1}, "bonds_to_the_slab_Å": {"O–Pt": "1.96 to 2.29"}, "to_the_nearest_other_copy_Å": "2.65 to 2.82", "mean_bader_charge_e": -0.34, "work_function_eV": 4.49, "largest_move_of_a_slab_atom_Å": 0.19, "the_last_copy_is_bonded": "O to 1 Pt", "the_last_copy's_wavenumbers_cm-1": "186 202 231 256 314 463 1011 1087 1124 1399 1411 1416 2870 2931 2995", "structure_Å": "C -4.15 8.07 2.64; O -4.51 7.19 1.59; C 10.38 2.61 2.75; O 10.30 2.63 1.32; C -0.98 6.01 3.14; O -1.02 5.19 2.02; C 6.86 1.73 3.06; O 7.66 2.05 1.97; C 5.03 6.65 3.01; O 4.15 6.09 2.08; C 4.45 3.65 3.21; O 4.34 2.87 2.05; C -0.68 9.41 2.81; O -1.39 8.56 1.95; C 2.90 9.98 2.55; O 3.74 9.03 2.01; C 5.95 10.32 3.19; O 6.34 11.05 2.05; C 3.03 0.60 2.82; O 3.16 0.49 1.40; C 1.93 7.10 3.29; O 1.30 7.55 2.13; C 1.30 3.47 2.88; O 1.89 4.47 2.10; C 8.01 4.83 2.81; O 6.86 4.71 2.02"}}, {"copies": 14, "per_nm²": 10.9, "each_further_copy_eV": {"rev-vdW-DF2": 4.22, "r²SCAN+rVV10": 4.24, "optB88-vdW": 4.09, "RPBE": 5.59, "range": "1.50 eV, 33% of their mean size (0.15 eV without RPBE)", "signs": "agree"}, "mean_of_all_copies_eV": {"rev-vdW-DF2": 2.08, "r²SCAN+rVV10": 2.05, "optB88-vdW": 1.98, "RPBE": 3.14}, "in_rev-vdW-DF2": {"copies_by_their_bonds": {"O to 1 Pt": 11, "O to 2 Pt": 3}, "bonds_to_the_slab_Å": {"O–Pt": "1.96 to 2.25"}, "to_the_nearest_other_copy_Å": "2.56 to 2.84", "mean_bader_charge_e": -0.35, "work_function_eV": 4.46, "largest_move_of_a_slab_atom_Å": 0.26, "the_last_copy_is_bonded": "O to 1 Pt", "the_last_copy's_wavenumbers_cm-1": "174 198 220 289 320 500 1044 1114 1133 1384 1404 1443 2851 2999 3063", "structure_Å": "C 10.68 1.10 2.64; O 9.48 1.27 1.96; C -1.63 9.99 2.86; O -2.21 10.46 1.68; C 3.49 5.63 3.04; O 4.34 6.18 2.08; C 4.30 8.68 3.38; O 3.59 9.00 2.23; C -2.49 3.98 3.25; O -2.00 4.03 1.93; C -1.96 6.82 2.67; O -2.22 7.61 1.52; C 1.07 7.20 3.09; O 0.96 6.52 1.87; C 6.53 5.47 3.29; O 7.31 5.31 2.13; C 1.43 10.16 3.20; O 1.00 9.55 2.03; C 7.04 2.49 3.08; O 6.64 1.73 1.98; C -4.68 8.28 2.79; O -5.80 8.28 1.95; C 1.32 0.75 2.95; O 1.31 0.61 1.55; C 0.53 3.99 2.88; O 0.95 3.44 1.64; C 3.77 2.62 2.80; O 4.63 3.38 2.01"}}], "denser_layers": "With 19 copies DFT's relaxations left no such layer: two copies came within bonding distance (1 start). So the last row is where the search ended, and a real layer may saturate before or after it.", "whether_the_methods_agree_on_further_copies": {"margin_eV": 0.05, "on_each_member's_sign": {"agree": 9, "disagree": 0}, "on_each_pair's_order": {"agree": 30, "disagree": 3, "too_close_to_tell": 3}}, "run_times": ["a search for a fragment's layers with the learned potential PET-MAD (171 atoms): 7,140 s on 16 vCPUs (Intel Xeon).", "anneals by molecular dynamics, and relaxations with a learned potential, and not DFT, 10 runs (81 to 171 atoms): 91 to 192 s each on one shared H100.", "relaxations with a learned potential, and not DFT, 10 runs (81 to 171 atoms): 2 to 4 s each on one shared H100.", "rev-vdW-DF2 relaxation of a slab in our DFT code, 40 runs (76 to 171 atoms): 85 to 6,241 s each on 16 vCPUs (AMD EPYC, Intel Xeon).", "rev-vdW-DF2 single point on a slab in our DFT code, with a search for lower electronic states, 11 runs (76 to 146 atoms): 26 to 1,937 s each on 16 vCPUs (AMD EPYC, Intel Xeon).", "r²SCAN+rVV10 single point on a slab in our DFT code, with a search for lower electronic states, 10 runs (76 to 146 atoms): 201 to 781 s each on 16 vCPUs (AMD EPYC, Intel Xeon).", "optB88-vdW single point on a slab in our DFT code, with a search for lower electronic states, 10 runs (76 to 146 atoms): 79 to 290 s each on 16 vCPUs (AMD EPYC, Intel Xeon).", "RPBE single point on a slab in our DFT code, with a search for lower electronic states, 10 runs (76 to 146 atoms): 66 to 215 s each on 16 vCPUs (AMD EPYC, Intel Xeon).", "rev-vdW-DF2 force constants of an adsorbate by finite differences in our DFT code, 9 runs (81 to 146 atoms): 698 to 1,515 s each on 16 vCPUs (AMD EPYC, Intel Xeon)."]}